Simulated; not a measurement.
{"formula": "LiCuVO4", "space_group": "Imma", "property": "the electronic and static permittivities, Born charges and optical vibrations at Γ", "method": {"name": "the dielectric response, starting from the crystal as relaxed in r²SCAN", "program": "our DFT code", "run_in": "r²SCAN, with HSE06's ε∞", "as_run": ["Our DFT code calculated the vibrations at Γ and the Born charges in r²SCAN, from the forces and the Berry phases with atoms moved, for the relaxed crystal, in its magnetic order and averaged over that order's domains. Perturbation theory here doesn't take that functional with spin, so the electronic permittivity is HSE06's, on the same structure. In our tests HSE06's electronic permittivity was 5% below the measured one in MnO, and 7 to 25% below PBEsol+U's in four oxides."], "by_quantity": ["birefringence: HSE06, on the structure from r²SCAN, of the electrons alone, at long wavelengths; in size", "electronic permittivity: HSE06, on the structure from r²SCAN", "refractive index: HSE06, on the structure from r²SCAN, of the electrons alone, at long wavelengths"], "in_general": "Perturbation theory gives the electronic permittivity and, except in most magnets, the Born charges. Where it can't take the ground state's functional, another stands in. Harmonic vibrations give the ions' part. Against measurements, r²SCAN's electronic permittivity was typically 5% off (HSE06's 2%), at worst 31% high or 66% low, and the top frequency 3%. Across 120 crystals, r²SCAN's static permittivity was typically 4% off below 20, and 21% above. Our DFT code gives the electrons' response and force constants. A repeat uses VASP. Our own scripts take slopes where runs give only forces or Berry phases, impose symmetry and sum rules, find the modes, and apply Gonze and Lee's formulas."}, "notes": ["Our DFT code calculated the vibrations at Γ and the Born charges in r²SCAN, from the forces and the Berry phases with atoms moved, for the relaxed crystal, in its magnetic order and averaged over that order's domains. Perturbation theory here doesn't take that functional with spin, so the electronic permittivity is HSE06's, on the same structure. In our tests HSE06's electronic permittivity was 5% below the measured one in MnO, and 7 to 25% below PBEsol+U's in four oxides."], "values": {"electronic_permittivity": "4.23 (in HSE06, on the structure from r²SCAN)", "static_permittivity": 11.8, "refractive_index": "2.058 (in HSE06, on the structure from r²SCAN)", "birefringence": "0.214 (in HSE06, on the structure from r²SCAN)", "lowest_optical_vibration_at_Γ_in_cm⁻¹": "108 (in r²SCAN)", "highest_vibration_at_Γ_without_the_longitudinal_shift_in_cm⁻¹": "888 (in r²SCAN)", "highest_vibration_at_Γ_with_the_longitudinal_shift_in_cm⁻¹": 963}, "structure": {"cell": {"a": 5.638, "b": 5.739, "c": 8.764}, "sites": [["Li", "4c", 0.25, 0.25, 0.25], ["Cu", "4a", 0, 0, 0], ["V", "4e", 0, 0.25, 0.6164], ["O", "8h", 0, 0.0137, 0.7269], ["O", "8i", 0.2366, 0.25, -0.001]], "relaxed_in": "r²SCAN", "starting_structure": "a measured one from the Crystallography Open Database"}, "notes_on_the_results": {"notes": ["Electronic permittivity ε∞, with the ions held: 4.72 along a, 4.15 along b and 3.83 along c, with a mean of 4.23. Well below the gap and above the vibrations, the mean gives a refractive index of 2.058, and the birefringence is 0.214.", "Born charges in e, as means over directions: Li +1.35 (principal values +0.89, +1.49 and +1.66), Cu +2.14 (principal values +1.28, +2.43 and +2.70), V +3.89 (principal values +3.30, +3.34 and +5.02), O1 −1.62 (principal values −2.98, −0.96 and −0.93), O2 −2.06 (principal values −3.93, −1.37 and −0.90).", "Static permittivity, with the ions free and the cell held: 11.0 along a, 9.77 along b and 14.6 along c, with a mean of 11.8. Of the 7.53 that the ions add to the mean, 1.83 comes from the vibration at 146 cm⁻¹ (kinetic energy 60% Cu, 20% O and 17% V), 1.26 from that at 631 cm⁻¹ (67% O and 32% V) and 1.17 from that at 328 cm⁻¹ (88% Li). The polar vibrations' mean frequency, weighted by what each adds and taken over inverse squares, is 234 cm⁻¹.", "Optical vibrations at Γ, without the longitudinal shift, run from 108 to 888 cm⁻¹, and number 39. The lowest one's kinetic energy is 97% Cu, and the highest one's 86% O and 14% V. With the field that a long polar wave brings, the highest frequency in any direction is 963 cm⁻¹, and that vibration's kinetic energy is 67% O and 32% V.", "For comparison, the crystal was relaxed again and calculated wholly in PBEsol, with a U of 7 eV on Cu and 2.4 eV on V. Its volume there is 0.1% larger. That gives a mean electronic permittivity of 5.06 and a static one of 13.1, with the lowest vibration at 102 cm⁻¹."]}, "run_times": {"this_calculation": ["Our DFT code, r²SCAN finite-difference Γ-point phonons with their ground state (28 atoms, 100 k-points, spin-polarised): 3.3 h on 16 vCPUs (Intel Xeon).", "Our DFT code, r²SCAN single point with Berry-phase polarisation, 51 runs (28 atoms, 7×7×7 k-mesh, spin-polarised): 4.1 to 15 min each on 16 vCPUs, summing to 7.3 h.", "Our DFT code, HSE06 single point (28 atoms, 30 k-points, spin-polarised): 95 s on 16 vCPUs (Intel Xeon).", "Our DFT code, HSE06 DFPT permittivity and Born charges with their ground state (28 atoms, 30 k-points, spin-polarised): 34 min on 32 vCPUs (AMD EPYC).", "Our DFT code, PBEsol+U single point, 2 runs (28 atoms, 32 k-points, spin-polarised): 26 to 27 s each on 4 vCPUs (AMD EPYC).", "Our DFT code, PBEsol+U single point (28 atoms, 160 k-points, spin-polarised): 18 s on 16 vCPUs (AMD EPYC).", "Our DFT code, PBEsol+U search for the lowest filling of the orbitals (28 atoms, 15 k-points, spin-polarised, light settings): 37 s on 4 vCPUs (AMD EPYC).", "Our DFT code, PBEsol+U relaxation (28 atoms, 32 k-points, spin-polarised, 6 steps): 13 s on 16 vCPUs (AMD EPYC).", "Our DFT code, PBEsol+U single point with band energies, 2 runs (28 atoms, 160 k-points, spin-polarised): 60 s (bands at 25 k-points) and 61 s (bands at 80 k-points) on 16 vCPUs (Intel Xeon).", "Our DFT code, PBEsol+U DFPT Γ-point phonons, permittivity and Born charges with their ground state (28 atoms, 64 k-points, 64-point k-mesh for the field's response in a reduced basis, spin-polarised): 3.6 h on 16 vCPUs (Intel Xeon).", "Together these used 246 vCPU-hours."]}}